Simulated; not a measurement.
{"formula": "Ti10PtSb5", "space_group": "I422", "property": "relaxed structure and formation energy", "method": {"name": "r²SCAN", "program": "dft", "known_error": "On compounds other than oxides and halides in our tests, it missed measured formation enthalpies by 0.06 eV per atom and volumes by 1.6% on average. Its competing phases and elements may have used any of our builds. Put on one zero, their energies agreed within 0.13 meV per atom in nine of ten, but about one magnetic run in fifty ended in another state."}, "notes": ["A learned potential took the relaxation's first steps, and DFT finished it. No distortion of lower symmetry was looked for, except any that an order of spins or orbitals brings, so the crystal may be unstable against one.", "The values with spin–orbit coupling rest on a further run, with no atom moved. All the others leave it out.", "The hull is built from a list of measured and predicted phases of these elements, in the same method. Most of those were relaxed by a learned potential and then loosely by DFT, which in a few left the potential's cell as it was.", "In our tests the cohesive energies of 22 transition metals missed by 0.4 eV per atom on average, and a compound carries its elements' errors in proportion.", "The states at the Fermi level are averaged over about 0.1 eV.", "A label such as Ti1 counts that element's sites, in the structure's order.", "The formation energy is relative to ω-Ti (lower in r²SCAN than its usual form), fcc Pt and rhombohedral Sb.", "Our list of phases has no other structure of this formula, so none was compared."], "values": {"formation_energy_eV_per_atom": -0.637, "energy_above_hull_meV_per_atom": 0, "cohesive_energy_eV_per_atom": 4.71, "band_gap_eV": 0.0, "states_at_fermi_level_per_eV_per_atom": 0.62, "unenhanced_sommerfeld_coefficient_mJ_per_K2_per_mol_of_atoms": 1.46, "density_g_per_cm3": 7.33, "volume_Å3_per_atom": 18.15, "magnetic_order": "none", "formation_energy_with_spin_orbit_eV_per_atom": -0.635, "band_gap_with_spin_orbit_eV": 0.0, "states_at_fermi_level_with_spin_orbit_per_eV_per_atom": 0.63, "dimensions_of_bonding": 3, "is_polar": false, "nearest_neighbours_Å": {"Pt–Sb": 2.64, "Ti–Ti": 2.64, "Ti–Sb": 2.76}, "neighbours": {"Ti1": "10 Ti (2 at 2.64, 4 at 3.28 and 4 at 3.29 Å) and 4 Sb at 2.76 Å", "Ti2": "5 Sb at 2.78 to 3.05 Å, 1 Pt at 2.80 Å and 9 Ti at 2.97 to 3.50 Å", "Pt": "2 Sb at 2.64 Å and 8 Ti at 2.80 Å", "Sb1": "2 Pt at 2.64 Å and 8 Ti at 2.81 Å", "Sb2": "10 Ti at 2.76 to 3.05 Å"}, "shortest_distances_of_other_pairs_Å": {"Sb–Sb": 3.69}, "lowest_mixture_of_other_formulas": [{"formula": "Ti5Sb3", "space_group": "Pnma", "share_of_atoms": 0.833, "formation_energy_eV_per_atom": -0.562, "structure_is_from": "the Materials Project"}, {"formula": "Ti5Pt3", "space_group": "P-4m2", "share_of_atoms": 0.167, "formation_energy_eV_per_atom": -0.866, "structure_is_by_analogy": true}], "energy_above_that_mixture_meV_per_atom": -24}, "structure": {"cell": {"a": 10.479, "c": 5.289}, "sites": [["Ti", "4c", 0, 0.5, 0], ["Ti", "16k", 0.0765, 0.2233, 0.248], ["Pt", "2a", 0, 0, 0], ["Sb", "2b", 0, 0, 0.5], ["Sb", "8j", 0.1634, 0.6634, 0.25]], "relaxed_in": "r²SCAN", "before_relaxation": {"source": "a guess, made by putting other elements into another crystal's structure, and relaxing or resizing it with learned potentials", "space_group": "I422", "cell": {"a": 10.534, "c": 5.244}, "sites": [["Ti", "4c", 0, 0.5, 0], ["Ti", "16k", 0.0759, 0.222, 0.2457], ["Pt", "2a", 0, 0, 0], ["Sb", "2b", 0, 0, 0.5], ["Sb", "8j", 0.1634, 0.6634, 0.25]]}}, "notes_on_the_results": {"notes": ["The relaxed crystal is itself among the listed phases, one built by analogy with a form of Ti₁₀FeSb₅.", "No lower state came from starting with parallel or opposed spins."]}, "run_times": {"relaxation_and_ground_state": ["The learned potential PET-MAD, first guess at the structure, which DFT may not use (16 atoms): 13 s on 4 vCPUs (AMD EPYC).", "r²SCAN single point, 7 runs (16 atoms): from 21 s (160 k-points, light settings) to 51 s (160 k-points, spin-polarised, light settings) on 4 vCPUs (AMD EPYC), summing to 4.8 min.", "r²SCAN single point, 5 runs (spin-polarised, light settings): from 17 s (16 atoms, 160 k-points) to 72 s (32 atoms, 80 k-points) on 16 vCPUs, summing to 2.8 min.", "r²SCAN relaxation (16 atoms, 160 k-points, 4 steps): 17 s on 16 vCPUs (AMD EPYC).", "r²SCAN single point with band energies (16 atoms, 160 k-points, bands at 129 k-points): 23 s on 16 vCPUs (AMD EPYC).", "r²SCAN single point with density of states (16 atoms, 81 k-points, 648-point k-mesh for the density of states): 22 s on 16 vCPUs (Intel Xeon).", "r²SCAN+SOC single point with density of states (16 atoms, 81 k-points, 648-point k-mesh for the density of states): 59 s on 16 vCPUs (AMD EPYC).", "Together these used 96 vCPU-minutes."]}}